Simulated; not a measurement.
{"formula": "Cu3GaAl2Se6", "space_group": "C2", "property": "refractive index and optical absorption", "method": {"name": "r²SCAN by independent particles, moved to HSE06's gap, without excitons, local fields, phonons or spin–orbit coupling", "program": "dft", "known_error": "In our tests on 54 crystals with direct gaps over 1.2 eV, it missed the refractive index measured below the gap by 3% on average, while Abbe numbers were about a quarter too high, and absorption near the edge was often only half the measured."}, "notes": ["The onsets share the error of HSE06's gap. In our tests on 80 compounds of Cu or Ag, HSE06 missed the measured gap by 0.35 eV on average, and was usually too narrow.", "The remaining notes are on the crystal's structure and ground state.", "r²SCAN puts Cu's and Ag's filled d levels too high, so such a compound's gap is typically 0.6 to 1.1 eV too narrow, and can close."], "caution": "Some of these results are doubtful; see the notes after them.", "structure": {"cell": {"a": 7.919, "b": 11.061, "c": 12.521, "beta": 108.43}, "sites": [["Cu", "2a", 0, 0, 0], ["Cu", "2b", 0, 0.2517, 0.5], ["Cu", "4c", 0.1665, 0.5008, 0.3336], ["Cu", "4c", 0.1666, 0.75, 0.8328], ["Ga", "4c", 0.1668, 0.2505, 0.8337], ["Al", "2a", 0, 0.5005, 0], ["Al", "2b", 0, 0.7507, 0.5], ["Al", "4c", 0.1669, 1.0006, 0.3334], ["Se", "4c", 0.0822, 0.6245, 0.1665], ["Se", "4c", 0.0814, 0.8758, 0.6656], ["Se", "4c", 0.0834, 0.3765, 0.6662], ["Se", "4c", 0.0845, 0.1244, 0.1669], ["Se", "4c", 0.25, 0.3762, 0.0013], ["Se", "4c", 0.2495, 0.626, 0.5011]], "relaxed_in": "r²SCAN", "starting_structure": "a guess, made by putting other elements into another crystal's structure, and relaxing or resizing it with learned potentials"}, "values": {"refractive_index_at_long_wavelengths": 2.63, "electronic_permittivity": 6.89, "refractive_index_at_589_nm": 2.96, "refractive_index_at_589_nm_by_polarisation": {"along b": 2.92, "nearly perpendicular to the ab plane": 2.97, "at 3° from a": 2.98}, "birefringence_at_long_wavelengths": 0.012, "birefringence_at_589_nm": 0.054, "abbe_number": null, "onset_of_direct_absorption_at_1_per_μm_eV": 2.03, "onset_above_band_gap_eV": 0.12, "onset_of_direct_absorption_at_10_per_μm_eV": 2.89, "direct_absorption_at_589_nm_per_μm": 2.1, "efficiency_of_an_ideal_solar_cell_0.5_μm_thick_by_direct_absorption_percent": 21.3}, "ground_state": {"method": "r²SCAN", "program": "dft", "energy_above_hull_meV_per_atom": 1, "magnetic_order": "none"}, "notes_on_the_results": {"notes": ["Every transition is moved up by 0.80 eV, which makes the least direct gap 1.92 eV, as in HSE06. That is also its band gap.", "The transition across r²SCAN's least direct gap, at Γ, is allowed: its Kane energy 2|p|²/m is 1.89 eV, as a mean over polarisations. Another strong transition lies only 0.13 eV higher, and isn't counted.", "Some polarisation reaches 1 per μm at 1.94 eV, and at 2.07 eV all of them do, a spread of 0.13 eV. The first polarisation lies along b and the last perpendicular to the ab plane, 90° apart.", "Up to 9 eV, the mean ε₂, smoothed, has peaks of 4.8 at 3.2 eV, 8.2 at 5.1 eV, 7.9 at 6.1 eV and 11 at 7.6 eV.", "Light of 589 nm lies above the direct gap, so the index there is the real part of a complex one, which we haven't tested and which can change fast with the wavelength. The mean index rises by 0.1500 from 656 to 486 nm, for an Abbe number of 13.1, which doesn't count, since the crystal absorbs at or near those wavelengths.", "Sunlight (AM1.5G) offers 16.5 mA/cm² above the band gap of 1.92 eV, of which a film 500 nm thick on a mirror, with no reflection at its front, absorbs 14.4. With only the radiative loss of a perfect absorber with that gap, a film's efficiency would be 21.3%."]}, "run_times": {"this_property": ["HSE06 single point with band energies (24 atoms, 45 k-points, bands at 4 k-points): 1.9 min on 32 vCPUs (AMD EPYC).", "r²SCAN single point with independent-particle optics, 2 runs (24 atoms, 45 k-points): 44 s (1 k-point for the optics, 35 empty bands) and 40 min (98 empty bands) on 16 vCPUs (AMD EPYC).", "Together these used 12 vCPU-hours."]}}